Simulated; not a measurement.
{"formula": "Ba2MnAs2", "space_group": "Ibam", "property": "dielectric response", "method": {"name": "r²SCAN+rVV10 finite displacements for the vibrations and the Born charges, by forces and Berry phases, and PBEsol+U (U = 3.9 eV on Mn) perturbation theory for the electronic permittivity, at 0 K, in its magnetic order and averaged over that order's domains", "program": "dft", "known_error": "In our tests on magnetic insulators, nearly all with a U, PBEsol's electronic permittivity on its own structures was typically 17% above the measured one (17 crystals, whose mean errors ran from 5 to 40%), and in CrN, where it stood in as it does here, both permittivities were about 35% above those of one measured film."}, "notes": ["The indices and the reflectance, at normal incidence, hold well below the gap and above the vibrations, and the polarisability is by Clausius and Mossotti's relation. A single permittivity is a mean over directions, and the single index and the reflectance follow from the mean electronic permittivity. The principal indices are listed lowest first, and the birefringence is their spread.", "Tensors have x along a and y in the plane of a and b, and a Born tensor is that of the atom at its site's listed position, with a row for each direction of the field.", "The listed frequencies are harmonic, at Γ and transverse, with each degenerate set given once. Stability away from Γ wasn't calculated.", "The remaining notes are on the crystal's structure and ground state.", "Without a U, the gap in r²SCAN+rVV10 of a compound with moments on an open d shell can be several times too narrow.", "r²SCAN+rVV10 can choose the wrong magnetic order, or give one to a crystal that really has none."], "caution": "Some of these results are doubtful; see the notes after them.", "structure": {"cell": {"a": 6.999, "b": 13.451, "c": 6.474}, "sites": [["Ba", "8j", 0.1846, 0.3579, 0], ["Mn", "4a", 0, 0, 0.25], ["As", "8j", 0.2025, 0.1069, 0]], "relaxed_in": "r²SCAN+rVV10", "starting_structure": "a calculated one from the Alexandria database"}, "values": {"static_permittivity": 19.2, "electronic_permittivity": 10.2, "ionic_permittivity": 9.01, "refractive_index": 3.19, "principal_refractive_indices": [3.042, 3.084, 3.439], "birefringence": 0.398, "reflectance_below_the_gap": 0.274, "electronic_polarisability_Å3_per_formula_unit": 27.4, "static_permittivity_tensor": [[18.9, 0, 0], [0, 16.0, 0], [0, 0, 22.7]], "electronic_permittivity_tensor": [[9.51, 0, 0], [0, 9.25, 0], [0, 0, 11.8]], "born_charges_e": [{"site": "Ba", "mean": 2.62, "tensor": [[2.57, 0.54, 0], [0.15, 2.49, 0], [0, 0, 2.81]]}, {"site": "Mn", "mean": 1.15, "tensor": [[0.96, 0, 0], [0, 0.8, 0], [0, 0, 1.67]]}, {"site": "As", "mean": -3.2, "tensor": [[-3.05, -0.62, 0], [-0.56, -2.89, 0], [0, 0, -3.65]]}], "infrared_active_frequencies_cm-1": [66, 75, 99, 99, 104, 124, 132, 193, 209, 210], "permittivity_that_each_adds": [0.12, 0.54, 2.43, 2.89, 0.26, 1.16, 0.35, 0.73, 0.28, 0.22], "other_optical_frequencies_cm-1": [70, 73, 76, 77, 84, 89, 92, 94, 113, 114, 116, 131, 155, 173, 185, 190, 213], "highest_polar_longitudinal_frequency_cm-1": 221}, "ground_state": {"method": "r²SCAN+rVV10", "program": "dft", "energy_above_hull_meV_per_atom": 0, "magnetic_order": "antiferromagnetic"}, "notes_on_the_results": {"notes": ["Perturbation theory here doesn't take r²SCAN with spin, so the electronic permittivity is PBEsol+U's, on the same structure. HSE06 gave no electronic permittivity. One of its runs stopped before its end. So PBEsol stood in for HSE06, with a U of 3.9 eV on Mn. In our tests PBEsol+U's value was 8 to 34% above HSE06's in seven magnets, and 81% in one with a narrow gap, so it doesn't compare well with another crystal's in HSE06.", "Of the 9.01 that the ions add to the mean permittivity, 2.89 comes from the vibration at 99 cm⁻¹ (kinetic energy 43% Ba, 41% As and 16% Mn), 2.43 from that at 99 cm⁻¹ (68% As and 32% Ba) and 1.16 from that at 124 cm⁻¹ (51% Ba, 36% As and 13% Mn). The lowest vibration that adds 0.1 or more is at 66 cm⁻¹ (87% Ba), and adds 0.12. The polar vibrations' mean frequency, weighted by what each adds and taken over inverse squares, is 105 cm⁻¹.", "The lowest optical vibration's kinetic energy is 87% Ba, and the highest one's 59% Mn and 38% As.", "With so narrow a gap the electronic permittivity can be far off.", "Whether it has a gap depends on its magnetic state, since it is a metal in at least one other that was tried.", "The structure's symmetry forbids piezoelectricity.", "For comparison, the crystal was relaxed again and calculated wholly in PBEsol, with a U of 3.9 eV on Mn, without dispersion forces. Its volume there is 0.1% smaller. Its gap on the k-mesh is then 0.65 eV. That gives a mean electronic permittivity of 10.17 and a static one of 21.5, with the lowest vibration at 62 cm⁻¹. That relaxation, and any run in PBEsol with phonons or Berry phases, count in this record's times, but not in its values."]}, "run_times": {"this_property": ["r²SCAN+rVV10 finite-difference Γ-point phonons with their ground state (20 atoms, 50 k-points, spin-polarised): 14 min on 16 vCPUs (Intel Xeon).", "r²SCAN+rVV10 single point with Berry-phase polarisation, 20 runs (20 atoms, 6×6×6 k-mesh, spin-polarised): 90 s to 8.1 min each on 16 vCPUs, summing to 1.7 h.", "HSE06 single point (20 atoms, 25 k-points, spin-polarised): 2.1 min on 16 vCPUs (Intel Xeon).", "HSE06 DFPT permittivity and Born charges with their ground state, unfinished (20 atoms, 25 k-points, spin-polarised): 10 h on 32 vCPUs (Intel Xeon).", "PBEsol+U single point (20 atoms, 25 k-points, spin-polarised): 22 s on 4 vCPUs (AMD EPYC).", "PBEsol+U single point, 3 runs (20 atoms, spin-polarised): from 15 s (64 k-points) to 26 s (120 k-points) on 16 vCPUs, summing to 60 s.", "PBEsol+U single point with band energies, 4 runs (20 atoms, spin-polarised): from 16 s (64 k-points, bands at 5 k-points) to 78 s (72 k-points, bands at 89 k-points) on 16 vCPUs, summing to 3.0 min.", "PBEsol+U DFPT permittivity and Born charges with their ground state (20 atoms, 72 k-points, further k-points of its own for the field's response, spin-polarised): 12 min on 16 vCPUs (Intel Xeon).", "PBEsol+U relaxation (20 atoms, 50 k-points, spin-polarised, 5 steps): 22 s on 16 vCPUs (AMD EPYC).", "PBEsol+U DFPT Γ-point phonons, permittivity and Born charges with their ground state (20 atoms, 64 k-points, further k-points of its own for the field's response, spin-polarised): 13 min on 16 vCPUs (Intel Xeon).", "Together these used 359 vCPU-hours."]}}